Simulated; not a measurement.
{"formula": "RbCaScF6", "space_group": "Imma", "property": "effective masses", "method": {"name": "r²SCAN without spin–orbit coupling or phonons, as the bare bands' conductivity masses, averaged over each edge's carriers at 300 K", "program": "The DFT code and BoltzTraP2 26.3.1", "known_error": "We have no test on bands as narrow as its holes', whose masses depend strongly on the functional, and whose real carriers often hop as small polarons, while in our tests the electrons' masses of 12 semiconductors were 8% off HSE06's."}, "notes": ["A carrier's mass is the harmonic mean over directions.", "The distance to the next band is the least at one k-point, among the states within 0.1 eV of the edge.", "Values are capped at 50 mₑ. A heavier mass is only rough, and the interpolation's noise can make it far too light.", "Coordinates of k are in the reciprocal axes of the conventional cell.", "The remaining notes are on the crystal's structure and ground state.", "The gap of a halide in r²SCAN is typically 25 to 35% too narrow, by our tests."], "structure": {"cell": {"a": 7.771, "b": 7.867, "c": 11.168}, "sites": [["Rb", "4e", 0, 0.25, 0.5934], ["Ca", "4c", 0.25, 0.25, 0.25], ["Sc", "4a", 0, 0, 0], ["F", "4e", 0, 0.25, 0.3444], ["F", "4e", 0, 0.25, 0.9575], ["F", "16j", 0.1845, 0.0377, 0.122]], "relaxed_in": "r²SCAN", "starting_structure": "a calculated one from the Alexandria database"}, "values": {"electron_mass_mₑ": 0.66, "electron_masses_by_direction_mₑ": {"along a": 0.64, "along b": 0.66, "along c": 0.67}, "electron_density_of_states_mass_mₑ": 0.65, "effective_density_of_conduction_states_at_300_K_per_cm3": 1.3e+19, "conduction_bottom_at": "Γ", "distance_to_the_next_conduction_band_eV": 0.28, "hole_mass_mₑ": 9.1, "hole_masses_by_direction_mₑ": {"along a": 3.2, "along c": "over 50", "along b": "over 50"}, "hole_density_of_states_mass_mₑ": 16, "effective_density_of_valence_states_at_300_K_per_cm3": 1.6e+21, "valence_top_at": "zone-boundary point k = (0, 0, 1)", "distance_to_the_next_valence_band_eV": 0.0}, "ground_state": {"method": "r²SCAN", "program": "dft", "energy_above_hull_meV_per_atom": 73, "magnetic_order": "none"}, "notes_on_the_results": {"notes": ["Holes, whose edge lies at the zone-boundary point k = (0, 0, 1): 3.22 mₑ along a, 89 along c and 150 along b, with a harmonic mean of 9.13. Their density-of-states mass, with all bands and valleys, is 15.7 mₑ. At the edge's own wavevector, the next band lies 0.07 eV lower. Among the states within 0.1 eV of the edge, that vertical distance falls to zero."]}, "run_times": {"this_property": ["r²SCAN single point with band energies, 5 runs (18 atoms, 3×3×3 k-mesh): from 8 s (bands at 263 k-points) to 25 s (bands at 204 k-points) on 16 vCPUs, summing to 72 s.", "BoltzTraP2, band interpolation and Boltzmann transport (18 atoms, 10 bands, 465 irreducible k-points): 5 s on 4 vCPUs (AMD EPYC).", "Together these used 20 vCPU-minutes."]}}